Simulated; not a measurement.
{"material": "amorphous SiO₂/largely crystalline HfO₂ with an oxide layer of 75% B and 25% Li", "family": "dipole layers between amorphous silica and largely crystalline hafnia", "design": {"dopant": "Li", "codopant": "B", "share": 75}, "added_cations_1e14_per_cm2": {"B": 5.44, "Li": 1.81}, "method": "Learned potentials made this structure. NEP89 quenched the two films, and PET-MAD relaxed them, and then, with every mass set to 25 u, melted the middle of the stack at 5000 K, held it at 3200 K for 4.5 ps, cooled it to 1400 K in 9 ps and then to 100 K, and relaxed it. r²SCAN at 500 eV (PAW, Γ point, dipole correction) then relaxed it for up to 12 steps, towards 0.12 eV/Å. Atoms tagged 0 stayed where the potentials put them, and those tagged 2 moved as one body. The undoped stacks' and crystalline oxides' values were calculated beforehand in the DFT code, with the same PAW files. A threshold shift is the vacuum step of a blank, which is the same stack with a layer of HfO₂, less this stack's.", "check_against_measurements": "This method missed its check: for six elements, differences between mean shifts were 0.32 V off, where 0.25 was allowed and predicting no change gives 0.44. That supports a large change's direction, and not its size. The other quantities are unchecked. No measured shift was compared for B. No measured shift was compared for Li.", "limits": "There is no silicon channel, gate metal or fixed charge, and the layer was put at the interface by hand. The potentials have no explicit long-range electrostatics. PET-MAD's energies favour large dipoles more than r²SCAN's do, so it probably exaggerates differences between layers. The slab's free faces can set its gap. The melt's height is fixed by an assumed volume for each oxide, which the added thickness mostly repeats.", "note": "This is one small glass. Its step scatters from glass to glass by 0.6 to 1.2 V, depending on the layer, so only the mean of many is a prediction. A state's shares are as the DFT code divides it among the atoms, and another division would give other shares.", "zero_of_the_shifts": "The blank only adds HfO₂ to HfO₂, which should shift nothing, yet its vacuum step lies 0.26 ± 0.05 V from that of the stack with no layer, for an unknown cause. So the zero of these shifts is unsure by about that much, and those from the blank were mostly more negative than the measured ones.", "threshold_shift_of_all_cells_V": {"mean": -0.619, "standard_error": 0.096, "cells": 128, "mean_from_the_stack_with_no_layer": -0.355}, "r2SCAN": {"vacuum_step_hafnia_less_silica_eV": -1.521, "slab_gap_eV": 4.189, "highest_filled_state_shares": {"O": 0.93, "Si": 0.01, "Hf": 0.03, "B": 0.01, "Li": 0.01}, "lowest_empty_state_shares": {"O": 0.4, "Si": 0.0, "Hf": 0.6, "B": 0.0, "Li": 0.0}, "threshold_shift_V": 0.292, "largest_force_left_eV_per_angstrom": 0.081, "dopants": {"B": {"effective_coordination_number": 3.1, "oxygen_bond_angstrom": 1.388, "share_of_its_oxygens_on_Si": 0.42, "share_of_its_oxygens_on_Hf": 0.58}, "Li": {"effective_coordination_number": 2.94, "oxygen_bond_angstrom": 1.976, "share_of_its_oxygens_on_Si": 0.33, "share_of_its_oxygens_on_Hf": 0.67}}, "Si_O_Si_bridges": 44, "oxygens_on_one_Si": 8, "O_O_bonds": 0}, "structure_from_the_learned_potentials": {"cell_angstrom": [10.5, 10.5, 28.0], "elements": "O Si O O Si Si O O O O O Si O Si O Si O O Si O O O O Si Si O Si O Si O Si O O O Si Si O O Si O O O Si O Si O Si Si Si O O O Si Si O O O Si O O O O O O O Si O O O O O O O O O Hf Hf O O O O O O O O Hf O O O O O O O Hf O O O O O O Hf Hf O O O O Hf O Hf Hf O O O Hf Hf O O O O Hf O O O Hf O Hf O O O Hf Hf Hf O Hf O Hf O Hf Hf Hf Hf O O Hf B B O O B O B O O O B O Li Li B O O O", "tags": "100000110010011000101101101111001010101110010001001100001110001000001010212211122222122112221212211112211111122111121221112122222222221111221111111111111111111111", "positions_angstrom": [[8.314, 9.438, 9.504], [5.124, 1.172, 6.09], [5.323, 3.706, 8.428], [8.865, 1.651, 5.792], [7.66, 2.62, 6.311], [10.136, 1.412, 6.762], [7.374, 5.159, 11.733], [4.064, 0.449, 10.217], [8.237, 4.099, 6.059], [4.528, 6.225, 8.434], [10.064, 9.534, 11.748], [8.641, 9.618, 7.919], [7.549, 8.554, 5.068], [3.816, 2.416, 13.031], [2.79, 3.134, 11.99], [0.167, 6.698, 8.454], [8.772, 8.165, 7.217], [3.753, 8.69, 8.894], [3.016, 10.088, 9.31], [9.89, 0.076, 7.641], [8.911, 3.462, 10.193], [5.11, 1.74, 12.329], [0.75, 8.021, 7.657], [7.407, 6.561, 12.586], [0.552, 0.173, 11.158], [2.434, 0.303, 7.953], [7.171, 8.826, 10.493], [6.143, 6.967, 13.538], [2.224, 4.122, 10.851], [3.392, 4.282, 9.798], [5.025, 7.752, 8.478], [9.002, 6.321, 5.249], [6.301, 1.776, 10.104], [10.246, 2.674, 7.791], [8.736, 4.253, 11.62], [6.013, 2.256, 8.624], [1.196, 0.704, 14.955], [3.163, 4.462, 7.03], [10.19, 2.691, 9.498], [1.884, 5.618, 11.378], [6.309, 9.969, 11.303], [3.552, 1.296, 5.709], [1.809, 5.321, 6.728], [3.086, 1.128, 13.681], [9.44, 5.14, 6.277], [1.423, 5.681, 8.281], [2.34, 0.419, 6.343], [0.488, 6.424, 11.415], [8.935, 7.883, 5.609], [7.305, 10.165, 7.195], [1.747, 9.943, 10.326], [8.92, 3.281, 12.896], [4.047, 4.688, 8.422], [1.264, 8.144, 6.108], [5.156, 1.198, 7.727], [0.493, 4.634, 6.008], [6.169, 7.946, 9.584], [5.415, 0.811, 11.041], [10.283, 1.206, 10.175], [9.471, 5.82, 7.755], [0.996, 1.225, 5.938], [10.416, 8.448, 5.204], [9.89, 5.346, 11.783], [2.024, 6.709, 5.862], [6.22, 2.295, 5.599], [6.49, 9.203, 6.147], [7.465, 2.416, 7.915], [5.609, 8.139, 7.002], [0.014, 7.077, 9.996], [2.268, 9.375, 5.821], [0.98, 3.468, 10.069], [5.518, 10.246, 5.412], [4.34, 4.989, 22.882], [2.887, 4.994, 18.457], [6.824, 10.238, 21.115], [8.299, 3.238, 22.502], [9.628, 6.845, 18.64], [5.501, 8.418, 19.34], [3.063, 8.532, 18.503], [1.574, 3.235, 21.116], [4.342, 8.487, 22.879], [6.822, 3.239, 21.119], [9.547, 3.247, 20.914], [4.342, 1.488, 22.879], [5.195, 6.748, 17.323], [5.71, 4.989, 21.409], [4.3, 10.24, 20.922], [10.329, 4.328, 14.621], [5.238, 3.299, 17.281], [1.575, 6.735, 21.118], [1.9, 1.483, 22.929], [9.594, 1.49, 22.868], [8.411, 8.748, 18.262], [0.461, 4.986, 21.401], [7.958, 0.388, 16.4], [7.154, 8.489, 22.93], [1.899, 4.983, 22.931], [0.336, 1.501, 19.231], [0.012, 0.077, 16.988], [8.262, 1.29, 18.863], [1.448, 1.555, 16.949], [0.464, 8.484, 21.399], [4.296, 6.74, 20.924], [5.376, 4.942, 19.296], [7.733, 6.372, 18.139], [10.277, 4.976, 19.243], [6.626, 1.658, 17.559], [3.005, 1.33, 18.186], [6.636, 8.275, 17.489], [0.465, 1.484, 21.398], [7.155, 1.487, 22.929], [5.646, 10.122, 17.447], [7.106, 7.92, 15.578], [9.618, 10.242, 18.793], [4.028, 3.369, 18.819], [1.9, 8.486, 22.93], [0.536, 7.53, 12.583], [6.824, 6.738, 21.12], [1.577, 10.236, 21.113], [0.928, 4.805, 16.169], [7.816, 3.479, 17.706], [6.793, 5.51, 15.485], [9.593, 4.99, 22.875], [9.465, 3.078, 18.825], [9.595, 8.487, 22.87], [8.3, 6.736, 22.503], [4.295, 3.244, 20.924], [9.547, 6.739, 20.914], [7.153, 4.988, 22.932], [3.045, 3.234, 22.508], [8.301, 10.237, 22.5], [5.712, 1.488, 21.408], [9.55, 10.239, 20.914], [3.047, 10.234, 22.505], [0.203, 8.492, 19.305], [6.467, 5.016, 17.307], [5.393, 1.548, 19.27], [3.926, 6.749, 18.833], [3.046, 6.734, 22.508], [5.713, 8.489, 21.407], [4.194, 10.127, 18.818], [10.494, 6.444, 16.83], [0.275, 3.17, 17.253], [9.558, 0.206, 15.084], [3.138, 3.94, 15.102], [7.04, 6.7, 14.766], [8.349, 6.543, 13.927], [10.037, 8.996, 14.095], [7.128, 0.695, 15.243], [1.012, 0.891, 12.564], [9.574, 3.286, 14.114], [4.068, 3.518, 14.19], [7.631, 0.095, 14.139], [7.78, 7.822, 11.606], [10.348, 8.699, 12.808], [6.155, 1.549, 15.541], [9.694, 7.23, 14.986], [6.685, 8.948, 13.9], [1.757, 0.898, 13.725], [9.503, 2.136, 14.824], [2.655, 5.206, 15.231], [2.449, 3.039, 15.938]]}, "structure_after_r2SCAN": {"cell_angstrom": [10.5, 10.5, 28.0], "elements": "O Si O O Si Si O O O O O Si O Si O Si O O Si O O O O Si Si O Si O Si O Si O O O Si Si O O Si O O O Si O Si O Si Si Si O O O Si Si O O O Si O O O O O O O Si O O O O O O O O O Hf Hf O O O O O O O O Hf O O O O O O O Hf O O O O O O Hf Hf O O O O Hf O Hf Hf O O O Hf Hf O O O O Hf O O O Hf O Hf O O O Hf Hf Hf O Hf O Hf O Hf Hf Hf Hf O O Hf B B O O B O B O O O B O Li Li B O O O", "tags": "100000110010011000101101101111001010101110010001001100001110001000001010212211122222122112221212211112211111122111121221112122222222221111221111111111111111111111", "positions_angstrom": [[8.303, 9.452, 9.499], [5.124, 1.172, 6.09], [5.323, 3.706, 8.428], [8.865, 1.651, 5.792], [7.66, 2.62, 6.311], [10.136, 1.412, 6.762], [7.259, 5.123, 11.42], [3.972, 0.45, 10.215], [8.237, 4.099, 6.059], [4.528, 6.225, 8.434], [9.965, 9.458, 11.656], [8.641, 9.618, 7.919], [7.549, 8.554, 5.068], [3.622, 2.233, 13.051], [2.736, 2.967, 11.901], [0.167, 6.698, 8.454], [8.772, 8.165, 7.217], [3.753, 8.69, 8.894], [2.971, 10.058, 9.299], [9.89, 0.076, 7.641], [8.885, 3.436, 10.098], [4.962, 1.6, 12.38], [0.75, 8.021, 7.657], [7.144, 6.472, 12.326], [0.449, 0.089, 11.042], [2.434, 0.303, 7.953], [7.15, 8.821, 10.453], [5.714, 6.835, 13.005], [2.202, 4.033, 10.831], [3.367, 4.288, 9.791], [5.025, 7.752, 8.478], [9.002, 6.321, 5.249], [6.217, 1.788, 10.129], [10.246, 2.674, 7.791], [8.61, 4.211, 11.502], [6.013, 2.256, 8.624], [0.808, 0.384, 14.727], [3.163, 4.462, 7.03], [10.166, 2.652, 9.465], [1.8, 5.49, 11.424], [6.217, 9.928, 11.221], [3.552, 1.296, 5.709], [1.809, 5.321, 6.728], [2.833, 0.951, 13.664], [9.44, 5.14, 6.277], [1.423, 5.681, 8.281], [2.34, 0.419, 6.343], [0.417, 6.309, 11.413], [8.935, 7.883, 5.609], [7.305, 10.165, 7.195], [1.667, 9.853, 10.254], [8.624, 3.208, 12.762], [4.047, 4.688, 8.422], [1.264, 8.144, 6.108], [5.156, 1.198, 7.727], [0.493, 4.634, 6.008], [6.19, 7.904, 9.55], [5.327, 0.79, 11.032], [10.195, 1.142, 10.077], [9.471, 5.82, 7.755], [0.996, 1.225, 5.938], [10.416, 8.448, 5.204], [9.771, 5.278, 11.8], [2.024, 6.709, 5.862], [6.22, 2.295, 5.599], [6.49, 9.203, 6.147], [7.465, 2.416, 7.915], [5.609, 8.139, 7.002], [-0.021, 7.006, 10.003], [2.268, 9.375, 5.821], [0.964, 3.397, 10.031], [5.518, 10.246, 5.412], [3.415, 4.743, 22.448], [1.97, 4.774, 17.948], [5.899, 9.992, 20.681], [7.374, 2.992, 22.068], [8.768, 6.645, 18.241], [4.622, 8.151, 18.907], [2.233, 8.291, 18.018], [0.649, 2.989, 20.682], [3.417, 8.241, 22.445], [5.896, 2.993, 20.685], [8.622, 3.001, 20.48], [3.417, 1.242, 22.446], [4.361, 6.493, 16.89], [4.784, 4.743, 20.975], [3.374, 9.994, 20.488], [9.942, 4.193, 14.566], [4.471, 3.036, 16.879], [0.649, 6.489, 20.684], [0.975, 1.237, 22.496], [8.669, 1.244, 22.434], [7.552, 8.505, 17.853], [-0.464, 4.74, 20.967], [7.368, 0.236, 16.053], [6.229, 8.244, 22.496], [0.974, 4.737, 22.497], [-0.545, 1.244, 18.832], [-0.666, -0.206, 16.637], [7.404, 1.08, 18.499], [0.696, 1.338, 16.624], [-0.461, 8.238, 20.965], [3.371, 6.494, 20.49], [4.459, 4.704, 18.85], [6.888, 6.135, 17.682], [9.427, 4.755, 18.829], [5.847, 1.414, 17.164], [2.175, 1.067, 17.914], [5.789, 8.021, 17.063], [-0.461, 1.238, 20.964], [6.23, 1.241, 22.495], [4.869, 9.906, 17.053], [6.276, 7.765, 15.168], [8.748, 10.017, 18.351], [3.193, 3.088, 18.351], [0.975, 8.24, 22.496], [0.45, 7.461, 12.536], [5.898, 6.492, 20.686], [0.652, 9.99, 20.679], [0.474, 4.681, 16.226], [7.026, 3.258, 17.249], [5.999, 5.35, 15.039], [8.668, 4.745, 22.441], [8.636, 2.86, 18.399], [8.669, 8.241, 22.436], [7.375, 6.49, 22.069], [3.369, 2.998, 20.49], [8.622, 6.493, 20.48], [6.227, 4.742, 22.498], [2.12, 2.988, 22.074], [7.376, 9.991, 22.066], [4.786, 1.242, 20.974], [8.625, 9.993, 20.48], [2.122, 9.988, 22.072], [-0.672, 8.282, 18.893], [5.654, 4.784, 16.826], [4.546, 1.331, 18.844], [3.085, 6.521, 18.386], [2.121, 6.488, 22.074], [4.787, 8.243, 20.974], [3.363, 9.871, 18.386], [9.845, 6.305, 16.566], [-0.4, 2.978, 16.999], [9.028, -0.013, 14.747], [2.622, 3.742, 15.016], [6.379, 6.539, 14.383], [7.813, 6.356, 13.806], [9.559, 8.74, 13.893], [6.582, 0.504, 14.88], [0.874, 0.876, 12.393], [9.275, 3.159, 13.987], [3.665, 3.355, 14.215], [7.157, -0.066, 13.787], [7.744, 7.791, 11.55], [10.138, 8.559, 12.683], [5.534, 1.287, 15.116], [9.346, 6.875, 14.691], [6.118, 8.803, 13.482], [1.501, 0.721, 13.602], [9.238, 1.929, 14.598], [2.145, 5.004, 15.128], [1.907, 2.822, 15.836]]}, "run_times": ["melt and quench of 2 cells with the learned potential PET-MAD, 64 runs (162 atoms): 2,270 to 5,914 s each on 4 vCPUs (AMD EPYC, Intel Xeon).", "r²SCAN relaxation, 128 runs (162 atoms): 100 to 643 s each on 16 vCPUs (AMD EPYC, Intel Xeon).", "HSE06 single point, 4 runs (162 atoms): 391 to 588 s each on 16 vCPUs (AMD EPYC)."]}